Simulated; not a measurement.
{"formula": "MgSc2HfN4", "space_group": "P2/m", "property": "dielectric response", "method": {"name": "r²SCAN perturbation theory, at 0 K", "program": "dft", "known_error": "In our tests against measurements, in r²SCAN, electronic permittivities were typically 5% off (81 crystals)."}, "notes": ["The values leave out spin–orbit coupling."], "caution": "Some of these results are doubtful; see the notes after them.", "structure": {"cell": {"a": 5.462, "b": 3.182, "c": 5.478, "beta": 109.05}, "sites": [["Mg", "1a", 0, 0, 0], ["Sc", "1f", 0, 0.5, 0.5], ["Sc", "1g", 0.5, 0, 0.5], ["Hf", "1e", 0.5, 0.5, 0], ["N", "2m", 0.2563, 0, 0.754], ["N", "2n", 0.2582, 0.5, 0.2519]], "relaxed_in": "r²SCAN", "starting_structure": "a calculated one from the Alexandria database"}, "values": {"static_permittivity": null, "electronic_permittivity": null, "ionic_permittivity": null, "refractive_index": null, "principal_refractive_indices": null, "birefringence": null, "reflectance_below_the_gap": null, "electronic_polarisability_Å3_per_formula_unit": null, "static_permittivity_tensor": null, "electronic_permittivity_tensor": null, "born_charges_e": null, "infrared_active_frequencies_cm-1": null, "permittivity_that_each_adds": null, "other_optical_frequencies_cm-1": null, "highest_polar_longitudinal_frequency_cm-1": null}, "ground_state": {"method": "r²SCAN", "program": "dft", "energy_above_hull_meV_per_atom": 28, "magnetic_order": "none"}, "notes_on_the_results": {"notes": ["The k-mesh may be coarse for the vibrations. It wasn't refined further, since a small error in their forces would change the static permittivity by under 4%.", "The numbers that follow are only as calculated, and are too unsure to count as results. In r²SCAN the least direct gap is only 0.15 eV, under our limit of 0.3 eV, below which the response to a field may not be converged.", "Electronic permittivity ε∞, with the ions held: 9.51 along b, and from 8.99 to 9.45 in the plane of a and c, with a mean of 9.32. Well below the gap and above the vibrations, the mean gives a refractive index of 3.052, and the birefringence is 0.085. The least direct gap is only 0.15 eV in r²SCAN, whose gaps are usually too narrow, so the electronic permittivity and the figures that grow with it may be too large. In our tests r²SCAN's ε∞ was 7% above measurement in GaAs, but 29% in Cu₂O, whose band edge has d states.", "Born charges in e, as means over directions: Mg +2.05 (principal values +1.82, +1.92 and +2.41), Sc1 +4.56 (principal values +4.10, +4.20 and +5.40), Sc2 +3.68 (principal values +3.02, +3.83 and +4.19), Hf +6.00 (principal values +4.97, +6.20 and +6.82), N1 −4.26 (principal values −4.74, −4.69 and −3.34), N2 −3.89 (principal values −4.99, −3.46 and −3.20).", "Static permittivity, with the ions free and the cell held: 62.3 along b, and from 53.1 to 65.9 in the plane of a and c, with a mean of 60.4. Of the 51.1 that the ions add to the mean permittivity, 12.5 comes from the vibration at 230 cm⁻¹ (kinetic energy 48% N and 41% Sc), 8.91 from that at 299 cm⁻¹ (53% N, 30% Mg and 18% Sc) and 7.04 from that at 183 cm⁻¹ (36% Hf, 28% N, 25% Mg and 11% Sc). The lowest vibration that adds 0.1 or more is at 128 cm⁻¹ (56% Sc and 34% Hf), and adds 0.96. The polar vibrations' mean frequency, weighted by what each adds and taken over inverse squares, is 218 cm⁻¹.", "Optical vibrations at Γ, without the longitudinal shift, run from 128 to 689 cm⁻¹, and number 21. The lowest optical vibration's kinetic energy is 56% Sc and 34% Hf, and the highest one's 100% N. With the field that a long polar wave brings, the polar vibrations reach 686 cm⁻¹ at most, so the highest frequency is still the 689 of one that isn't polar.", "The remaining notes are on the crystal's structure and ground state.", "In r²SCAN, a gap as narrow as this crystal's is often half the real one, or less."]}, "run_times": {"this_property": ["r²SCAN DFPT Γ-point phonons, permittivity and Born charges with their ground state (8 atoms, 420 k-points, further k-points of its own for the field's response): 89 s on 16 vCPUs (Intel Xeon)."]}}